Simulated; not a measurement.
{"formula": "CaP4O11", "space_group": "Cmce", "property": "point defect", "of": {"defect": "interstitial Ca"}, "method": {"name": "HSE06 supercell at one k-point, with the atoms held where r²SCAN left them after a search in PBEsol, and corrected for its size", "program": "VASP 6.6.1, with our DFT code for the band gap and the permittivities, and pydefect 0.10.1 for the correction"}, "notes": ["Charges from +2 to 0 were calculated, in a supercell of 128 atoms whose images lie 12.2 Å apart. There, at one mean-value k-point, away from Γ, VASP relaxed seven defect structures with PBEsol, and then, with r²SCAN, the best at each charge that the defect held. A relaxation stops, often at its first step in the second functional, once it is predicted to gain under 4 meV more in the first or 8 meV in the second, and that gain is counted. One that runs out of steps may have up to 50 meV left. The size correction (after Kumagai and Oba) uses a static permittivity of 3.9 to 5.7 by axis.", "Only its likeliest places were calculated, so a lower one may have been missed. Only the nearest neighbours are listed, so longer bonds may be left out.", "The remaining notes are on the crystal's structure and ground state.", "The gap in r²SCAN is typically 20 to 30% too narrow, by our tests."], "caution": "Some of these results are doubtful; see the notes after them.", "structure": {"cell": {"a": 12.715, "b": 12.182, "c": 12.708}, "sites": [["Ca", "8f", 0, 0.2335, 0.0281], ["P", "8d", 0.1792, 0, 0], ["P", "8f", 0, 0.094, 0.2876], ["P", "16g", 0.1736, 0.0619, 0.6622], ["O", "8e", 0.25, 0.3905, 0.25], ["O", "8f", 0, 0.1339, 0.3969], ["O", "8f", 0, 0.1667, 0.1958], ["O", "16g", 0.0979, 0.0096, 0.2697], ["O", "16g", 0.1251, 0.1047, 0.9788], ["O", "16g", 0.1266, 0.1502, 0.601], ["O", "16g", 0.2386, 0.0238, 0.403]], "relaxed_in": "r²SCAN", "starting_structure": "a calculated one from the Materials Project"}, "values": {"host_band_gap_eV": 7.4, "stable_charges": [2, 0], "further_charges_may_be_stable": true, "transition_levels": [{"charges": "+2/0", "above_valence_band_eV": 4.12, "below_conduction_band_eV": 3.28}]}, "ground_state": {"method": "r²SCAN", "program": "our DFT code", "energy_above_hull_meV_per_atom": 0, "magnetic_order": "none"}, "notes_on_the_results": {"notes": ["VASP then ran HSE06 on three of the defect's structures and on the perfect cell, with the atoms held. Those are the states that were stable in r²SCAN or might become so, and the hybrid hasn't tested any other charge. The valence-band top is the perfect cell's highest level, moved by r²SCAN's step from its k-point to the true top, and the gap of 7.4 eV is HSE06's by our DFT code.", "As the Fermi level rises through the gap, the defect's charge goes from +2 to 0. (+2/0) lies 4.12 eV above the valence-band top and 3.28 eV below the conduction-band bottom. It takes more than one electron at once (negative U), and there the charge +1 lies 0.29 eV higher. No negative state was found to be stable in the gap.", "Counting from the valence-band top, the study from r²SCAN's energies, in the same gap, has (+2/0) at 4.02 eV.", "At a charge of +2, it has 6 O at 2.31 to 2.52 Å. At a charge of 0, it has 6 O at 2.17 to 2.58 Å, and one P atom has moved 1.2 Å off its site.", "No run was made at a negative charge, since the search stops where PBEsol shows no level of the defect's own for more electrons, so such a state isn't ruled out.", "HSE06 often makes so wide a gap too narrow, by a few tenths of an eV or, in the widest, by over 2 eV, so levels may lie further from one edge or both than is given, and one just inside the true gap may be missed."], "on_the_method": {"known_error": "This sort of defect wasn't checked systematically, but donors' levels deeper than 0.1 eV were 0.3 eV from measured ones on average, and anion vacancies' 0.5 eV."}}, "run_times": {"this_property": ["Our DFT code, r²SCAN single point (64 atoms, 16 k-points): 17 s on 16 vCPUs (Intel Xeon).", "Our DFT code, HSE06 single point with band energies (64 atoms, 8 k-points, bands at 1 k-point): 4.5 min on 32 vCPUs (Intel Xeon).", "Our DFT code, r²SCAN single point with band energies (64 atoms, 32 k-points, bands at 4 k-points): 11 s on 16 vCPUs (AMD EPYC).", "Our DFT code, r²SCAN DFPT Γ-point phonons, permittivity and Born charges with their ground state (64 atoms, 16 k-points, further k-points of its own for the field's response): 9.6 min on 16 vCPUs (Intel Xeon).", "pydefect, finite-size charge corrections, 9 runs: 2 to 3 s each on 4 vCPUs (AMD EPYC), summing to 22 s.", "Its runs, timed or not, include those on the perfect crystal, and the semilocal search for the defect's structures."]}}